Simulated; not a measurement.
{"formula": "Cs2CdBr4", "space_group": "P2_1/c", "property": "refractive index and optical absorption", "method": {"name": "r²SCAN+rVV10 by independent particles, moved to HSE06's gap, without excitons, local fields, phonons or spin–orbit coupling", "program": "dft", "known_error": "In our tests on 54 crystals with direct gaps over 1.2 eV, it missed the refractive index measured below the gap by 3% on average, while Abbe numbers were about a quarter too high, and absorption near the edge was often only half the measured."}, "notes": ["The onsets rest on HSE06's gap, which is too narrow in such halides, and leave out excitons, which lower a real edge and so take back part of that error. In our tests on five, that gap lay from 1.5 eV under the measured edge of absorption to 0.3 above it.", "The remaining notes are on the crystal's structure and ground state.", "The gap of a halide in r²SCAN+rVV10 is typically 25 to 35% too narrow, by our tests."], "caution": "Some of these results are doubtful; see the notes after them.", "values": {"refractive_index_at_long_wavelengths": 1.74, "electronic_permittivity": 3.01, "refractive_index_at_589_nm": 1.77, "refractive_index_at_589_nm_by_polarisation": {"at 6° from a": 1.76, "nearly perpendicular to the ab plane": 1.76, "along b": 1.79}, "birefringence_at_long_wavelengths": 0.027, "birefringence_at_589_nm": 0.029, "abbe_number": 31, "onset_of_direct_absorption_at_1_per_μm_eV": 4.67, "onset_above_band_gap_eV": 0.06, "onset_of_direct_absorption_at_10_per_μm_eV": 5.26, "direct_absorption_at_589_nm_per_μm": 0, "efficiency_of_an_ideal_solar_cell_0.5_μm_thick_by_direct_absorption_percent": 0.0}, "structure": {"cell": {"a": 7.709, "b": 10.191, "c": 15.811, "beta": 117.85}, "sites": [["Cs", "4e", 0.0537, 0.0114, 0.3263], ["Cs", "4e", 0.3762, 0.1152, 0.1088], ["Cd", "4e", 0.3315, 0.7202, 0.0741], ["Br", "4e", 0.1167, 0.6683, 0.4097], ["Br", "4e", 0.2219, 0.6896, 0.6952], ["Br", "4e", 0.3278, 0.0324, 0.5842], ["Br", "4e", 0.3201, 0.1817, 0.8682]], "relaxed_in": "r²SCAN+rVV10", "starting_structure": "a calculated one from the Materials Project"}, "ground_state": {"method": "r²SCAN+rVV10", "program": "dft", "energy_above_hull_meV_per_atom": 21, "magnetic_order": "none"}, "notes_on_the_results": {"notes": ["Every transition is moved up by 0.68 eV, which makes the least direct gap 4.60 eV, as in HSE06. That is also its band gap.", "The transition across r²SCAN+rVV10's least direct gap, at Γ, is allowed: its Kane energy 2|p|²/m is 1.88 eV, as a mean over polarisations.", "Some polarisation reaches 1 per μm at 4.61 eV, and at 4.88 eV all of them do, a spread of 0.26 eV. The first polarisation lies nearly perpendicular to the bc plane and the last along b, 90° apart.", "Up to 12 eV, the mean ε₂, smoothed by 0.1 eV, has peaks of 2.2 at 5.9 eV and 3.9 at 8.4 eV.", "Spin–orbit coupling, which is left out, narrows the band gap by 0.09 eV, and may move the onsets by as much.", "The remaining notes are on the crystal's structure and ground state.", "Another structure of this formula, one built by analogy with a form of Cs₂CdCl₄, in space group I4/mmm, lies 15 meV per atom below the crystal."]}, "run_times": {"this_property": ["HSE06 single point with band energies (28 atoms, 6 k-points, bands at 6 k-points): 46 s on 32 vCPUs (AMD EPYC).", "r²SCAN+rVV10 single point with independent-particle optics (28 atoms, 16 k-points, 315 bands, k·p interpolation between the k-points): 58 s on 16 vCPUs (AMD EPYC).", "r²SCAN+rVV10 single point with independent-particle optics (28 atoms, 16 k-points, 1 k-point for the optics, 83 empty bands): 40 s on 16 vCPUs (AMD EPYC).", "Together these used 51 vCPU-minutes."]}}